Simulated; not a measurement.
{"step": "Al(iPr-amd)(CH3)2* → Al(iPr-amd)(CH3)* + CH3*", "abbreviations": {"iPr-amd": "N,N'-diisopropylacetamidinate, C8H17N2"}, "face": "η₂-CuAl(001)", "about": "Part of a network of reactions for the thermal atomic layer deposition of CuAl on itself. The slab was cut from the crystal at rev-vdW-DF2's lattice (a = 12.064, b = 4.085, c = 6.914 Å), and is 11.3 Å thick, with its lowest 70% of atoms held and Al and Cu outermost. That cell is monoclinic, with β = 124.9°. In rev-vdW-DF2 it had the lowest surface energy of 43 endings of 6 low-index faces that aren't polar, each in its smallest cell, at chemical potentials midway between those of the film's equilibria with its two neighbouring solids. In rev-vdW-DF2's tests of this slab with Cl, CO and an adatom, a finer k-mesh than the energies' moved an energy of adsorption by up to 0.02 eV (1.6%), a wider cell (where the site was the same) by 0.01 eV (1.1%), and more held layers by 0.05 eV (3.6%), where the percentages are of those energies' mean size. The film is taken to be this form of the crystal, though it may grow in another, or be amorphous.", "method": "Plane-wave PAW DFT in our DFT code. rev-vdW-DF2 made the structures and vibrations, from starts that learned potentials proposed, and r²SCAN+rVV10, optB88-vdW and RPBE are single points on those structures. optB88-vdW is close kin to rev-vdW-DF2, so their agreement shows little, and RPBE has no dispersion, so it binds large fragments too weakly. A star marks what is adsorbed. Each fragment is alone in its cell on a clean face, where a film that grows is crowded and rough. Energies are electronic, with no zero-point energy unless they say so. The slab is Al72Cu66, with its lowest 96 atoms held, in a cell of 1.48 nm² by 30 Å, with a dipole correction. Its k-mesh is 2×2 shifted for structures and 3×3 shifted for energies, which are extrapolated from a Gaussian smearing of 0.2 eV. Each energy had a search for lower electronic states. rev-vdW-DF2's also tested for a magnet, and the other methods have spin only where it found one. Wavenumbers are with the slab held still, so by the reduced mass the stretch of a bond to one of its atoms is too low, by up to about half where that atom is much the lighter. Reactants and products are each at their lowest found, and apart, from runs that aren't among those timed here. Free molecules and solids were relaxed in rev-vdW-DF2 too, in cells and meshes of their own, and each method has one cutoff for them and the slab. Atoms count as bonded within 1.22 times the sum of their covalent radii plus 0.1 Å, and hollows of different stacking aren't told apart.", "search": "The learned potential PET-MAD began 18 scans and 40 guesses with the bonds half made, and refined the lowest, which it also tried at 24 other places. Another learned potential climbed from 32 copies of the lowest tops. DFT tried 4 of the lowest paths, and a lower one may exist. Moves between sites and conformers are taken to be faster than the step. One calculator jumped between all these structures, which is the likely cause of any warning on its trajectory's energy.", "known_errors": ["Against 15 barriers of small molecules on Ru, Rh, Ir and NiAl, derived from measurements (three are those of functionals that match molecular beams, one of them RPBE), the mean absolute error was 0.41 eV (46% of the mean size) in rev-vdW-DF2, 0.50 (55%) in r²SCAN+rVV10, 0.35 (39%) in optB88-vdW and 0.16 (18%) in RPBE. On average rev-vdW-DF2 put the 7 from the gas 0.56 eV (77%) too low, the 5 splittings on the surface 0.29 eV (31%) too low and the 3 recombinations 0.28 eV (22%) too high. In rev-vdW-DF2, 29 differences between them of over 0.2 eV (0.87 on average) were 58% off, and 86% had the right sign. So rev-vdW-DF2 missed our pass mark (0.2 eV and 25%, with differences under 50% off and 85% right in sign). RPBE met it. Trends between faces are barely tested. No measured case had a halogen, a precursor or a large ligand, or was on Mo or a silicide.", "In all 26 whole reactions that were checked against tabulated enthalpies (of metal halides, carbonyls and RuO₄), all four methods put the way from the gaseous precursor to the film too far uphill, by a mean 1.6 to 1.9 eV a molecule (47% to 57% of the mean size). Their spread doesn't show this error, and how it's shared among the steps is unknown.", "A random 162 steps were searched again on PET-MAD alone, about three times as hard and from another seed. In rev-vdW-DF2 its top was over 0.1 eV lower (about 14% of a typical barrier) in 24, and that much higher in 11. Only 10 of the lower ones were converged saddles that lead to the products, and those were at most 0.5 eV lower.", "As a test of the program alone, VASP made r²SCAN+rVV10 single points on the same structures for 1099 steps of smaller fragments without spin. Its barriers differed from our DFT code's by a mean 0.004 eV (0.6% of their mean size), and by at most 0.03."], "outcome": "The top is a saddle that was converged on DFT's forces, with a negative curvature along its mode. DFT relaxations from its two sides gave the structures before and after it. Those could stop at 0.05 eV/Å, so either may be a shelf and no true minimum.", "top_above_the_reactants_eV": {"rev-vdW-DF2": 0.13, "r²SCAN+rVV10": 0.06, "optB88-vdW": 0.22, "RPBE": -0.33, "range": "0.55 eV, 297% of their mean size (0.16 eV without RPBE)"}, "top_above_the_free_molecule_eV": {"rev-vdW-DF2": -1.11, "r²SCAN+rVV10": -1.25, "optB88-vdW": -1.28, "RPBE": 0.79, "range": "2.07 eV, 187% of their mean size (0.17 eV without RPBE)", "signs": "differ, but only by RPBE's"}, "reaction_energy_eV": {"rev-vdW-DF2": -0.97, "r²SCAN+rVV10": -1.0, "optB88-vdW": -0.95, "RPBE": -1.07, "range": "0.12 eV, 12% of their mean size (0.05 eV without RPBE)", "signs": "agree"}, "rates": {"about": "By transition-state theory, at kT/h over the highest in free energy of the top and the two sides, with no tunnelling, diffusion or count of equivalent paths. Where two fragments meet, a constant is per site, and is to be multiplied by both coverages. The adsorbate's atoms vibrate harmonically on a rigid slab, with imaginary modes and those under 50 cm⁻¹ raised to that, which understates the entropy of what is loosely bound.", "°C": [200, 300, 400], "forward": {"rev-vdW-DF2_zero_point_change_to_the_top_eV": 0.02, "rev-vdW-DF2_prefactor_over_the_top_at_300_°C_per_s": "2.9e+14", "log10_rate_constant_per_s": {"rev-vdW-DF2": [12.8, 13.1, 13.1], "r²SCAN+rVV10": [13.0, 13.1, 13.1], "optB88-vdW": [11.9, 12.4, 12.8], "RPBE": [13.0, 13.1, 13.1], "range": [1.1, 0.7, 0.3], "range_without_RPBE": [1.1, 0.7, 0.3]}}, "backward": {"rev-vdW-DF2_zero_point_change_to_the_top_eV": 0.03, "rev-vdW-DF2_prefactor_over_the_top_at_300_°C_per_s": "9.8e+13", "log10_rate_constant_per_s": {"rev-vdW-DF2": [1.8, 3.9, 5.3], "r²SCAN+rVV10": [1.7, 3.7, 5.0], "optB88-vdW": [1.2, 3.4, 5.0], "RPBE": [1.0, 3.1, 4.6], "range": [0.8, 0.8, 0.7], "range_without_RPBE": [0.6, 0.5, 0.3]}}, "from_the_gas": {"about": "Of an ideal gas that is trapped at every collision, and then either leaves or takes this step, on 15 sites a nm².", "collisions_per_site_and_s_at_10_Pa": [5700.0, 5200.0, 4800.0], "log10_chance_per_collision": {"rev-vdW-DF2": [0.0, 0.0, -0.2], "r²SCAN+rVV10": [0.0, 0.0, -0.1], "optB88-vdW": [0.0, 0.0, 0.0], "RPBE": [-21.3, -19.1, -17.5], "range": [21.3, 19.1, 17.5], "range_without_RPBE": [0.0, 0.0, 0.2]}}}, "in_rev-vdW-DF2": {"apart": {"Al(iPr-amd)(CH3)2*": "C to 1 Al; N to 1 Al (×2)", "Al(iPr-amd)(CH3)*": "Al to 2 Al and 1 Cu; C to 1 Al; N to 1 Al (×2)", "CH3*": "C to 1 Al"}, "along_the_path": {"before": {"eV_against_the_top_on_the_structures_mesh": -0.01, "parting_Al1–C2_Å": 2.23, "bonded": "Al to 2 Al and 1 Cu; C to 1 Al; N to 1 Al"}, "top": {"eV_against_the_top_on_the_structures_mesh": 0.0, "parting_Al1–C2_Å": 2.52, "bonded": "Al to 3 Al and 1 Cu; C to 1 Al; N to 1 Al"}, "after": {"eV_against_the_top_on_the_structures_mesh": -0.34, "parting_Al1–C2_Å": 3.64, "bonded": "Al to 2 Al and 1 Cu; C to 1 Al; N to 1 Al"}}, "at_the_top": {"bonds_to_the_slab_Å": {"Al1–Cu(s)": [2.32], "Al1–Al(s)": [2.91, 3.12, 3.15], "C2–Al(s)": [2.09], "N26–Al(s)": [1.99]}, "own_bonds_Å": {"Al1–C2": 2.52, "Al1–C6": 1.98, "C10–C14": 1.51, "Al1–N15": 1.94, "C14–N15": 1.33, "N15–C16": 1.49, "C16–C18": 1.53, "C16–C22": 1.53, "C14–N26": 1.36, "N26–C27": 1.5, "C27–C29": 1.53, "C27–C33": 1.54}, "bader_charge_e": -0.41, "bader_charges_e": {"Al1": 2.11, "C2": -0.77, "C6": -0.7, "C10": 0.01, "C14": 1.0, "N15": -1.35, "C16": 0.32, "C18": 0.03, "C22": 0.01, "N26": -1.34, "C27": 0.31, "C29": 0.02, "C33": -0.0}, "work_function_eV": {"clean": 4.1, "with_it": 3.24}, "d_band_centre_of_the_bonded_atoms_when_clean_eV": -3.42, "largest_move_of_a_slab_atom_Å": 0.48, "wavenumbers_cm-1": "40i 43 45 58 71 81 94 99 104 118 123 138 151 159 170 182 191 196 211 221 230 237 249 270 290 326 365 394 396 413 424 435 500 540 565 575 598 611 643 655 709 776 813 864 898 902 915 928 931 986 1012 1020 1100 1109 1119 1122 1145 1164 1172 1195 1305 1310 1311 1341 1349 1351 1354 1365 1369 1374 1393 1397 1411 1414 1421 1427 1431 1435 1439 1443 1446 1450 1455 1465 1502 2875 2877 2883 2918 2918 2936 2936 2941 2945 2960 2978 2988 2994 2998 3000 3001 3007 3012 3013 3021 3025 3052 3106", "structure_Å": "Al1 0.00 0.00 2.06; C2 0.72 2.40 2.34; H3 0.39 3.44 2.49; H4 0.27 1.88 3.21; H5 1.81 2.36 2.50; C6 1.51 -0.65 3.17; H7 1.67 -1.73 3.04; H8 2.45 -0.15 2.89; H9 1.33 -0.46 4.24; C10 -3.22 -1.78 4.13; H11 -2.92 -2.64 4.74; H12 -3.43 -0.95 4.80; H13 -4.15 -2.06 3.61; C14 -2.14 -1.45 3.13; N15 -1.69 -0.21 2.99; C16 -2.40 1.02 3.46; H17 -1.97 1.82 2.83; C18 -2.04 1.37 4.91; H19 -2.48 0.66 5.63; H20 -2.42 2.37 5.15; H21 -0.95 1.37 5.06; C22 -3.90 1.07 3.19; H23 -4.23 2.12 3.18; H24 -4.51 0.54 3.93; H25 -4.14 0.65 2.19; N26 -1.61 -2.43 2.35; C27 -1.51 -3.83 2.87; H28 -0.98 -4.35 2.05; C29 -0.58 -3.92 4.08; H30 0.40 -3.49 3.84; H31 -0.43 -4.98 4.35; H32 -0.98 -3.40 4.96; C33 -2.82 -4.61 3.06; H34 -3.59 -4.28 2.34; H35 -2.64 -5.68 2.88; H36 -3.25 -4.52 4.07; Al(s) 1.43 -1.55 -0.24; Al(s) 0.29 2.29 0.30; Cu(s) -0.49 -0.07 -0.21; Al(s) -1.24 -2.37 0.40"}}, "notes": ["Whatever has over nine atoms other than H is in a wider cell than the rest. Each energy is taken against its own cell's clean slab.", "In RPBE the reactant lies above the free molecule at this structure, so that method's rates here mean little.", "No barrier was sought between the gas and its adsorbed state.", "In RPBE the top lies below the reactants or the products, so the barrier is only the rise to the higher of those."], "run_times": ["a search for a fragment's poses with the learned potential PET-MAD (174 atoms): 1,954 s on 16 vCPUs (AMD EPYC).", "a search for a step's saddles with the learned potential PET-MAD (174 atoms): 4,224 s on 16 vCPUs (Intel Xeon).", "rev-vdW-DF2 search for a saddle and its ends in our DFT code, with the learned potential PET-MAD choosing the steps, 2 runs (174 atoms): 845 to 2,573 s each on 16 vCPUs (AMD EPYC, Intel Xeon).", "rev-vdW-DF2 relaxation of a slab in our DFT code (138 atoms): 83 s on 16 vCPUs (AMD EPYC).", "rev-vdW-DF2 single point on a slab in our DFT code, with a search for lower electronic states, 2 runs (138 atoms): 58 to 892 s each on 16 vCPUs (AMD EPYC, Intel Xeon).", "r²SCAN+rVV10 single point on a slab in our DFT code, with a search for lower electronic states, 2 runs (138 to 174 atoms): 311 to 375 s each on 16 vCPUs (AMD EPYC).", "optB88-vdW single point on a slab in our DFT code, with a search for lower electronic states, 2 runs (138 to 174 atoms): 238 to 389 s each on 16 vCPUs (Intel Xeon).", "RPBE single point on a slab in our DFT code, with a search for lower electronic states, 2 runs (138 to 174 atoms): 120 to 166 s each on 16 vCPUs (AMD EPYC, Intel Xeon).", "searches for saddles and their ends with a learned potential, and not DFT (174 atoms): 23 s on one shared H100.", "a run of our DFT code that needed more memory (174 atoms): 1,009 s on 16 vCPUs (AMD EPYC).", "rev-vdW-DF2 single point on a slab in our DFT code, with a search for lower electronic states (174 atoms): 369 s on 32 vCPUs (AMD EPYC).", "rev-vdW-DF2 force constants of an adsorbate by finite differences in our DFT code, 6 runs (174 atoms): 1,078 to 2,498 s each on 16 vCPUs (AMD EPYC, Intel Xeon)."]}